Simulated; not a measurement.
{"formula": "FePd8Al2", "space_group": "C2/m", "property": "Bader charges", "method": {"name": "r²SCAN, with Bader's analysis of the density", "program": "our DFT code", "known_error": "In our tests on over 100 crystals, our DFT code's and VASP's mean charges of an element differed by 0.01 e in the median, and by about 0.3 e at most, in perchlorates, where our DFT code's match a calculation with all the electrons."}, "notes": ["Sites are numbered by element in the order of the structure's list, and are given only where an element's atoms differ by 0.05 e or more.", "A Bader charge is not an oxidation state: in a salt it's usually smaller, and in an alloy it also counts how the atoms share the space.", "Our own script averages the atoms' charges, and gives any maximum of the density on a bond between two like atoms of a non-metal or metalloid to those atoms.", "Electrons between the atoms, as in an electride, count as an atom's unless the density has a maximum there.", "The remaining notes are on the crystal's structure and ground state.", "r²SCAN puts the magnetic metals Cr, Fe and Co too low in energy beside many of their compounds, so one that has been made can seem unstable, most of all where that element is among its competing phases.", "r²SCAN can give a metal moments that are too large, or that the real one lacks, and can choose the wrong order."], "values": {"mean_charges_e": {"Fe": 0.81, "Pd": -0.59, "Al": 1.95}, "charges_of_unlike_sites_e": {"Pd1": -0.68, "Pd2": -0.56, "Pd3": -0.73, "Pd4": -0.39}, "mean_basin_volumes_Å3": {"Fe": 11.2, "Pd": 17.1, "Al": 5.9}}, "structure": {"cell": {"a": 13.496, "b": 4.059, "c": 6.181, "beta": 109.54}, "sites": [["Fe", "2a", 0, 0, 0], ["Pd", "4i", 0.105, 0, 0.4618], ["Pd", "4i", 0.1753, 0, 0.9299], ["Pd", "4i", 0.3453, 0, 0.7848], ["Pd", "4i", 0.4607, 0, 0.2651], ["Al", "4i", 0.284, 0, 0.3438]], "relaxed_in": "r²SCAN", "starting_structure": "a calculated one from the Alexandria database"}, "ground_state": {"method": "r²SCAN", "program": "our DFT code", "energy_above_hull_meV_per_atom": 35, "magnetic_order": "ferromagnetic"}, "run_times": {"this_property": ["Our DFT code, r²SCAN single point with Bader charges (11 atoms, 576 k-points, spin-polarised): 70 s on 16 vCPUs (Intel Xeon)."]}}